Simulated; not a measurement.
{"formula": "Ba2Rh3Sn", "space_group": "R-3m", "property": "relaxed structure and formation energy", "method": {"name": "r²SCAN", "program": "dft", "known_error": "On alloys and other crystals with few anions or none in our tests, it missed measured formation enthalpies by 0.05 eV per atom and volumes by 1.5% on average. Its competing phases and elements may have used any of our builds. Put on one zero, their energies agreed within 0.13 meV per atom in nine of ten, but about one magnetic run in fifty ended in another state."}, "notes": ["A learned potential took the relaxation's first steps, and DFT finished it. No distortion of lower symmetry was looked for, except any that an order of spins or orbitals brings, so the crystal may be unstable against one.", "In our tests the cohesive energies of 22 transition metals missed by 0.4 eV per atom on average, and a compound carries its elements' errors in proportion.", "The states at the Fermi level are averaged over about 0.1 eV.", "The formation energy is relative to bcc Ba, fcc Rh and grey Sn.", "Our list of phases has no other structure of this formula, so none was compared.", "r²SCAN puts grey tin, the reference for Sn, about 0.1 eV per atom too far below white tin, the metal (against the real difference in Mehl et al., arXiv:2010.07168). So a metal's formation energy can be about 0.1 eV too high for each Sn atom, as our fit to measured intermetallics also finds, with a wide scatter. That changes its energy above the hull only where elemental Sn is a competing phase."], "values": {"formation_energy_eV_per_atom": -0.421, "energy_above_hull_meV_per_atom": 14, "cohesive_energy_eV_per_atom": 4.36, "band_gap_eV": 0.0, "states_at_fermi_level_per_eV_per_atom": 0.5, "unenhanced_sommerfeld_coefficient_mJ_per_K2_per_mol_of_atoms": 1.18, "density_g_per_cm3": 8.8, "volume_Å3_per_atom": 22.07, "magnetic_order": "none", "formation_energy_with_spin_orbit_eV_per_atom": -0.42, "band_gap_with_spin_orbit_eV": 0.0, "states_at_fermi_level_with_spin_orbit_per_eV_per_atom": 0.49, "dimensions_of_bonding": 3, "is_polar": false, "nearest_neighbours_Å": {"Rh–Sn": 2.74, "Ba–Rh": 3.1}, "neighbours": {"Ba": "9 Rh (3 at 3.10 and 6 at 3.44 Å), 4 Ba (1 at 3.34 and 3 at 3.58 Å) and 3 Sn at 3.50 Å", "Rh": "2 Sn at 2.74 Å, 4 Rh at 3.00 Å and 6 Ba (2 at 3.10 and 4 at 3.44 Å)", "Sn": "6 Rh at 2.74 Å and 6 Ba at 3.50 Å [icosahedron]"}, "lowest_mixture_of_other_formulas": [{"formula": "BaRh2", "space_group": "P4_332", "share_of_atoms": 0.5, "formation_energy_eV_per_atom": -0.195, "structure_is_from": "our own calculations"}, {"formula": "BaRhSn", "space_group": "P2_1/c", "share_of_atoms": 0.5, "formation_energy_eV_per_atom": -0.675, "structure_is_from": "OQMD"}], "energy_above_that_mixture_meV_per_atom": 14}, "structure": {"cell": {"a": 6.008, "c": 12.711}, "sites": [["Ba", "6c", 0, 0, 0.3688], ["Rh", "9d", 0.5, 0, 0.5], ["Sn", "3a", 0, 0, 0]], "relaxed_in": "r²SCAN", "before_relaxation": {"source": "a calculated one from the Alexandria database", "space_group": "R-3m", "cell": {"a": 6.031, "c": 12.979}, "sites": [["Ba", "6c", 0, 0, 0.3708], ["Rh", "9d", 0.5, 0, 0.5], ["Sn", "3a", 0, 0, 0]]}}, "notes_on_the_results": {"notes": ["The values with spin–orbit coupling rest on a further run, with no atom moved. All the others leave it out. The coupling's change in the states at the Fermi level is only rough, above all near a band's edge, since its tetrahedra aren't corrected for the bands' curvature.", "The hull is built from a list of measured and predicted phases of these elements, in the same method. Most of those were relaxed by a learned potential and then loosely by DFT, which in a few left the potential's cell as it was. Where a further search of such a phase's structure and magnetic order ended lower and lowers the hull, that result counts.", "The relaxed crystal is itself among the listed phases, one from Alexandria.", "No lower state came from starting with parallel spins."]}, "run_times": {"relaxation_and_ground_state": ["The learned potential PET-MAD, first guess at the structure, which DFT may not use (6 atoms): 10 s on 4 vCPUs (Intel Xeon).", "r²SCAN single point, 5 runs (6 atoms): from 7 s (7×7×7 k-mesh, light settings) to 14 s (7×7×7 k-mesh, spin-polarised, light settings) on 4 vCPUs (AMD EPYC), summing to 54 s.", "r²SCAN relaxation (6 atoms, 7×7×7 k-mesh, 5 steps): 14 s on 4 vCPUs (AMD EPYC).", "r²SCAN single point with band energies (6 atoms, 7×7×7 k-mesh, bands at 189 k-points): 25 s on 4 vCPUs (AMD EPYC).", "r²SCAN single point with density of states (6 atoms, 175 k-points, 1,400-point k-mesh for the density of states): 20 s on 4 vCPUs (AMD EPYC).", "r²SCAN+SOC single point with density of states (6 atoms, 175 k-points, 1,400-point k-mesh for the density of states): 15 s on 16 vCPUs (AMD EPYC).", "Together these used 12 vCPU-minutes."]}}